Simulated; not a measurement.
{"formula": "Ti3Co4In", "space_group": "R-3m", "property": "electric field gradients and quadrupole couplings", "method": {"name": "r²SCAN", "program": "dft", "known_error": "In our tests on 74 crystals, none a known magnet or with a U, 83 quadrupole couplings lay typically 10% from the measured ones, but small ones can be far off, and in four salts with nearly degenerate d orbitals Fe's Mössbauer splittings were mostly 1.6 to 3 times too large."}, "notes": ["The gradients are for atoms at rest. Vzz is the tensor's principal value of largest size. A coupling is the size of eQVzz/h, for the isotope's tabulated quadrupole moment Q (Stone, IAEA, INDC(NDS)-0833, 2021). A site's number counts its element's sites in the structure's order.", "Spin–orbit coupling is left out, which can move the gradients at and beside In. In our tests it moved some heavy elements' by next to nothing, and Bi's in Bi₂Se₃ by over half.", "The gradients are those of the magnetic state, whose order, uneven filling of the orbitals or slight distortion can give a site a gradient or an asymmetry that the structure's symmetry forbids. Where it makes a site's atoms differ, the largest is given. An NQR line leaves out the hyperfine field of that order, which would split it.", "The remaining notes are on the crystal's structure and ground state.", "r²SCAN can give a metal moments that are too large, or that the real one lacks, and can choose the wrong order."], "structure": {"cell": {"a": 4.244, "c": 20.952}, "sites": [["Ti", "3a", 0, 0, 0], ["Ti", "6c", 0, 0, 0.2486], ["Co", "6c", 0, 0, 0.1185], ["Co", "6c", 0, 0, 0.3702], ["In", "3b", 0, 0, 0.5]], "relaxed_in": "r²SCAN", "starting_structure": "a guess, made by putting other elements into another crystal's structure, and relaxing or resizing it with learned potentials"}, "values": {"sites": {"Ti1": {"Vzz_1e21_V_per_m2": -0.58, "asymmetry": 0.0, "isotope": "49Ti", "quadrupole_coupling_size_MHz": 3.44, "highest_NQR_line_MHz": 0.737}, "Ti2": {"Vzz_1e21_V_per_m2": 0.11, "asymmetry": 0.0, "isotope": "49Ti", "quadrupole_coupling_size_MHz": 0.646, "highest_NQR_line_MHz": 0.138}, "Co1": {"Vzz_1e21_V_per_m2": 1.73, "asymmetry": 0.0, "isotope": "59Co", "quadrupole_coupling_size_MHz": 17.6, "highest_NQR_line_MHz": 3.77}, "Co2": {"Vzz_1e21_V_per_m2": -0.5, "asymmetry": 0.0, "isotope": "59Co", "quadrupole_coupling_size_MHz": 5.04, "highest_NQR_line_MHz": 1.08}, "In": {"Vzz_1e21_V_per_m2": 3.02, "asymmetry": 0.0, "Vzz_axis": "along c (towards a neighbouring Co)", "isotope": "115In", "quadrupole_coupling_size_MHz": 56.3, "highest_NQR_line_MHz": 9.38}}}, "ground_state": {"method": "r²SCAN", "program": "dft", "energy_above_hull_meV_per_atom": 0, "magnetic_order": "ferromagnetic"}, "notes_on_the_results": {"notes": ["By Löwdin's projections, In's p orbital along the axis of Vzz holds 0.98 electrons, and the two across it 1.01 each on average. These counts move charge from anions to cations, so they compare only between sites with like neighbours, and to about 0.03 electron. In our tests an imbalance of under 0.2 electron followed the gradient poorly.", "At Ti1, Ti2, Co1 and Co2, a coarser mesh of k-points may change the gradient by up to a quarter, or by 0.04 × 10²¹ V/m² where it is small."]}, "run_times": {"this_property": ["r²SCAN single point with electric field gradients, 2 runs (8 atoms, spin-polarised): 36 s (1,728 k-points) and 77 s (4,000 k-points) on 16 vCPUs (AMD EPYC).", "r²SCAN single point (8 atoms, 864 k-points, spin-polarised): 85 s on 4 vCPUs (AMD EPYC).", "Together these used 36 vCPU-minutes."]}}